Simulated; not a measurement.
{"formula": "TaCo9Al2", "space_group": "P4/mmm", "property": "relaxed structure and formation energy", "method": {"name": "r²SCAN", "program": "dft", "known_error": "On magnetic metals in our tests, it missed measured formation enthalpies by 0.08 eV per atom and volumes by 2% on average. Its competing phases and elements may have used any of our builds. Put on one zero, their energies agreed within 0.13 meV per atom in nine of ten, but about one magnetic run in fifty ended in another state."}, "notes": ["A learned potential took the relaxation's first steps, and DFT finished it. No distortion of lower symmetry was looked for, except any that an order of spins or orbitals brings, so the crystal may be unstable against one.", "The values with spin–orbit coupling rest on a further run, with no atom moved and the spins started along c. All the others leave it out.", "The hull is built from a list of measured and predicted phases of these elements, in the same method. Most of those were relaxed by a learned potential and then loosely by DFT, which in a few left the potential's cell as it was.", "In our tests the cohesive energies of 22 transition metals missed by 0.4 eV per atom on average, and a compound carries its elements' errors in proportion.", "The states at the Fermi level are averaged over about 0.1 eV.", "A label such as Co1 counts that element's sites, in the structure's order.", "The formation energy is relative to bcc Ta, ferromagnetic fcc Co (lower in r²SCAN than its usual form) and fcc Al.", "Our list of phases has no other structure of this formula, so none was compared.", "r²SCAN puts the magnetic metals Cr, Fe and Co too low in energy beside many of their compounds, so one that has been made can seem unstable, most of all where that element is among its competing phases. In our tests, the formation energies of CoSb, Co₂P, Zr₂Co, HfCo₂, FeGe, FeSi and Cr₃Si lay about 0.1 to 0.2 eV per atom above measured ones, but those of Pt's alloys with Cr or Fe (CrPt₃, FePt, FePt₃ and Fe₃Pt) lay about as far below.", "r²SCAN can give a metal moments that are too large, or that the real one lacks, and can choose the wrong order."], "caution": "Some of these results are doubtful; see the notes after them.", "values": {"formation_energy_eV_per_atom": -0.173, "energy_above_hull_meV_per_atom": 84, "cohesive_energy_eV_per_atom": 4.98, "band_gap_eV": 0.0, "states_at_fermi_level_per_eV_per_atom": 0.59, "unenhanced_sommerfeld_coefficient_mJ_per_K2_per_mol_of_atoms": 1.39, "density_g_per_cm3": 9.02, "volume_Å3_per_atom": 11.74, "magnetic_order": "ferromagnetic", "kind_of_order_is_decided_in_this_method": true, "net_moment_μB_per_formula_unit": 13.65, "formation_energy_with_spin_orbit_eV_per_atom": -0.174, "band_gap_with_spin_orbit_eV": 0.0, "states_at_fermi_level_with_spin_orbit_per_eV_per_atom": 0.59, "dimensions_of_bonding": 3, "is_polar": false, "nearest_neighbours_Å": {"Co–Al": 2.45, "Co–Co": 2.45, "Ta–Co": 2.54}, "neighbours": {"Ta": "12 Co (8 at 2.54 and 4 at 2.83 Å) and 2 Al at 3.00 Å", "Co1": "8 Co at 2.54 Å and 4 Ta at 2.83 Å", "Co2": "4 Al at 2.45 Å and 10 Co (4 at 2.45, 4 at 2.83 and 2 at 2.84 Å)", "Co3": "9 Co (8 at 2.45 and 1 at 2.85 Å) and 4 Al at 2.83 Å", "Co4": "9 Co at 2.45 to 2.84 Å, 2 Al at 2.46 Å and 2 Ta at 2.54 Å", "Al": "12 Co (4 at 2.45, 4 at 2.46 and 4 at 2.83 Å), 1 Al at 2.82 Å and 1 Ta at 3.00 Å"}, "shortest_distances_of_other_pairs_Å": {"Ta–Ta": 4.0}, "lowest_mixture_of_other_formulas": [{"formula": "Co", "share_of_atoms": 0.5}, {"formula": "Co2TaAl", "space_group": "Fm-3m", "share_of_atoms": 0.333, "formation_energy_eV_per_atom": -0.5, "structure_is_from": "the Materials Project"}, {"formula": "CoAl", "space_group": "Pm-3m", "share_of_atoms": 0.167, "formation_energy_eV_per_atom": -0.537, "structure_is_from": "the Materials Project"}], "energy_above_that_mixture_meV_per_atom": 84}, "structure": {"cell": {"a": 3.998, "c": 8.813}, "sites": [["Ta", "1a", 0, 0, 0], ["Co", "1c", 0.5, 0.5, 0], ["Co", "2e", 0, 0.5, 0.5], ["Co", "2h", 0.5, 0.5, 0.3385], ["Co", "4i", 0, 0.5, 0.1776], ["Al", "2g", 0, 0, 0.34]], "relaxed_in": "r²SCAN", "before_relaxation": {"source": "a guess, made by putting other elements into another crystal's structure, and relaxing or resizing it with learned potentials", "space_group": "P4/mmm", "cell": {"a": 3.597, "c": 10.831}, "sites": [["Ta", "1a", 0, 0, 0], ["Co", "1c", 0.5, 0.5, 0], ["Co", "2e", 0, 0.5, 0.5], ["Co", "2h", 0.5, 0.5, 0.3339], ["Co", "4i", 0, 0.5, 0.1721], ["Al", "2g", 0, 0, 0.3358]]}}, "notes_on_the_results": {"notes": ["The crystal's relaxation moved far from the starting structure."]}, "run_times": {"relaxation_and_ground_state": ["The learned potential PET-OMat, first guess at the structure, which DFT may not use (12 atoms): 7 s on 4 vCPUs (Intel Xeon).", "r²SCAN single point, 3 runs (12 atoms, spin-polarised): from 36 s (324 k-points, light settings) to 4.3 min (100 k-points) on 4 vCPUs, summing to 5.6 min.", "r²SCAN single point, 2 runs (24 atoms, spin-polarised): 10 min (336 k-points) and 14 min (330 k-points) on 16 vCPUs.", "r²SCAN relaxation, 12 runs (spin-polarised): from 6 s (12 atoms, 256 k-points, 4 steps) to 77 s (24 atoms, 144 k-points, 12 steps) on 16 vCPUs, summing to 5.2 min.", "r²SCAN single point, 17 runs: from 12 s (12 atoms, 324 k-points, light settings) to 38 s (12 atoms, 400 k-points, spin-polarised, light settings) on 4 vCPUs, summing to 6.3 min.", "r²SCAN single point, 14 runs (spin-polarised): from 7 s (12 atoms, 324 k-points, light settings) to 2.0 min (24 atoms, 192 k-points, light settings) on 16 vCPUs, summing to 9.7 min.", "r²SCAN relaxation, 2 runs (24 atoms, spin-polarised): 21 min (126 k-points, 3 steps) and 38 min (144 k-points, 13 steps) on 16 vCPUs.", "r²SCAN single point with band energies (12 atoms, 726 k-points, bands at 160 k-points, spin-polarised): 14 s on 16 vCPUs (AMD EPYC).", "r²SCAN single point with density of states (12 atoms, 128 k-points, 1,024-point k-mesh for the density of states, spin-polarised): 8 s on 16 vCPUs (AMD EPYC).", "r²SCAN+SOC single point with density of states (12 atoms, 128 k-points, 1,024-point k-mesh for the density of states): 53 s on 16 vCPUs (Intel Xeon).", "Together these used 27 vCPU-hours."]}}